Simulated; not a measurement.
{"material": "HfSi₂ on GaAs(001)", "family": "semiconductors under one contact", "design": {"semiconductor": "GaAs", "face": "(001)", "contact": "HfSi2"}, "name": "HfSi₂ on GaAs(001)", "semiconductor": "GaAs", "semiconductor_face": "(001)", "contact": "HfSi2", "contact_structure": "C49", "contact_space_group": "Cmcm", "spin": "none, so any magnetic order is left out", "terminating_element": null, "segregated_element": null, "method": "Periodic cells of alternating semiconductor and contact, each with two interfaces and its own orientation of the contact, which takes the strain. The learned potential PET-MAD chose each cell's endings and arrangement. Our DFT code then relaxed all but the semiconductor's middle in r²SCAN (PAW, 480 eV). A barrier joins r²SCAN's Fermi level to the bulk's HSE06 band edges through the electrostatic potential in that middle, with spin–orbit coupling in the valence edge. It and the interface energy are means of the cell's two interfaces. The interface energy is against the bulk semiconductor and the strained contact, whose strain energy is the learned potential's, at the chemical potentials given, which are in the middle of any range that is left free, and against the pure element for any added atoms. That with no reservoir has each cell at the potentials that favour it least, of those that the two crystals allow. A relaxation has settled once its forces are under 0.12 eV/Å and the next step promises under 0.03 eV, or once they are under 0.35 eV/Å and two steps have gained under 0.03 eV.", "check_against_measurements": {"summary": "The calculated electron barriers were compared with 84 published values, for cleanly laid metals and a few silicides on 16 semiconductors, and their difference between two semiconductors under one contact was 0.42 eV off (root mean square), or 0.38 eV without two partly finished cases. Diamond, SiC, GaN and ZnO were then set aside, as their barriers had been 0.6 to 1.2 eV off in separate checks of changing the contact, and on the other eleven it was 0.30 eV off, against 0.58 eV for predicting none, with barriers that were 0.16 eV too low on average, and nearly 0.4 eV on ZnS, ZnTe and CdTe. The difference between two contacts on one III–V crystal was worse than predicting none, and so was that between two nitrides or other such compounds on Si or Ge. On Ge, counting a later comparison, six of the seven contacts that were calculated under 0.35 eV measure 0.49 to 0.60. The ordered alloys, InAs, GaSb, AlSb, AlP, BP, BAs, BeTe, CdSe, the polar faces of CdS, compound contacts on any of these but Si and Ge, hole barriers, interface energies and the effect of changing the face are unchecked.", "properties": {"electron barrier": {"bar": "missed, with an error in a change of 0.42 eV, against a bar of 0.40 and 1.50 for predicting no change, once two partly finished cases are counted", "least_change_taken_as_resolved": "0.45 eV"}}, "failed": {"a barrier's change between two contacts on one III–V crystal": "an error in a change of 0.22 eV, against a bar of 0.40 and 0.17 for predicting no change", "a barrier's change between two nitrides or other such compounds on Si or Ge": "an error in a change of 0.36 eV, against a bar of 0.40 and 0.26 for predicting no change"}}, "notes": ["with one cell, the barrier is that of the arrangement found, and another search could give a different one", "arsenic's chemical potential is against its layers as r²SCAN relaxed them, which lie much further apart than in grey arsenic", "every interface is clean and at 0 K; the search lets the outer 3 to 4 Å of each crystal mix, which for a reactive metal can take up most or all of the contact, as that may be only 11 Å thick", "the search is short and can miss the lowest arrangement, and the barriers have no image lowering or band bending", "the k-mesh is shifted to leave out the zone's centre, so states at a band's very edge aren't sampled; a negative barrier means that the Fermi level lies in the band, and its size is rough", "VASP supplied the band edges' small steps from the k-mesh to the true extrema, and the spin–orbit shift"], "caution": "Some of these results are doubtful; see the notes after them.", "electron_barrier_eV": 0.77, "hole_barrier_eV": 0.46, "hse06_band_gap_eV": 1.23, "interface_energy_J_per_m2": 0.09, "interface_energy_with_no_reservoir_J_per_m2": 0.84, "values_are": "means over the cells", "cells_without_a_result": 0, "barrier_standard_error_eV": 0.14, "barrier_standard_error_is": "from the 0.14 eV by which such a contact's cells usually scatter", "chemical_potentials_against_the_elements_eV": {"Ga": -0.45, "As": -0.45, "Hf": -0.84, "Si": -0.42}, "cells": [{"contact_face": "(010)", "contact_strains_percent": [-1.5, -1.9], "area_angstrom2": 64.3, "formula": "As37Ga32Hf20Si31", "electron_barrier_eV": 0.77, "hole_barrier_eV": 0.46, "interface_energy_J_per_m2": 0.09, "k_mesh": [4, 4, 1], "largest_force_eV_per_angstrom": 0.099, "relaxation_settled": true, "thickest_mixed_layer_angstrom": 0.0, "contact_atoms": 51, "contact_atoms_over_3.6_angstrom_from_the_semiconductors": 28, "structure_from_the_learned_potential": {"lattice_angstrom": [[8.019, 0.0, 0.0], [0.0, 8.019, 0.0], [-2.358, -3.332, 37.383]], "species": ["Si", "Si", "Si", "Si", "Si", "Si", "Si", "Si", "Si", "Si", "Hf", "Hf", "Hf", "Hf", "Hf", "Si", "As", "As", "As", "As", "Ga", "Ga", "Ga", "Ga", "As", "As", "As", "As", "Ga", "Ga", "Ga", "Ga", "As", "As", "As", "As", "Ga", "Ga", "Ga", "Ga", "As", "As", "As", "As", "Ga", "Ga", "Ga", "Ga", "As", "As", "As", "As", "Ga", "Ga", "Ga", "Ga", "As", "As", "As", "As", "Ga", "Ga", "Ga", "Ga", "As", "As", "As", "As", "Ga", "Ga", "Ga", "Ga", "As", "As", "As", "As", "Ga", "Ga", "Ga", "Ga", "As", "As", "As", "As", "As", "Hf", "Hf", "Hf", "Hf", "Hf", "Si", "Si", "Si", "Si", "Si", "Si", "Si", "Si", "Si", "Si", "Hf", "Hf", "Hf", "Hf", "Hf", "Si", "Si", "Si", "Si", "Si", "Si", "Si", "Si", "Si", "Si", "Hf", "Hf", "Hf", "Hf", "Hf"], "cartesian_positions_angstrom": [[3.96, 6.142, -14.986], [7.176, 7.747, -14.985], [0.751, 4.536, -14.981], [6.37, 5.343, -14.98], [5.563, 2.939, -14.976], [7.973, 2.131, -14.971], [4.756, 0.532, -14.967], [3.169, 3.728, -14.969], [2.36, 1.323, -14.966], [1.55, 6.937, -14.964], [5.583, 6.951, -12.891], [7.164, 3.752, -12.864], [2.352, 5.324, -12.855], [0.755, 0.513, -12.856], [3.962, 2.123, -12.785], [3.173, 7.665, -12.016], [6.405, 1.353, -11.898], [1.526, 2.907, -11.876], [4.751, 4.62, -11.849], [7.953, 6.135, -11.632], [2.067, 6.259, -10.078], [6.064, 5.767, -9.947], [2.684, 2.143, -9.813], [5.303, 1.867, -9.779], [2.132, 4.194, -8.552], [1.941, 0.133, -8.542], [5.876, 7.845, -8.537], [6.089, 3.846, -8.476], [7.932, 0.01, -7.14], [0.117, 3.987, -7.121], [3.923, 7.964, -7.069], [4.064, 4.068, -7.066], [4.007, 6.016, -5.618], [4.008, 2.005, -5.694], [8.021, 6.011, -5.706], [8.024, 1.996, -5.686], [6.015, 2.005, -4.253], [6.015, 6.015, -4.253], [2.005, 2.005, -4.253], [2.005, 6.015, -4.253], [6.015, 4.01, -2.835], [6.015, 0.0, -2.835], [2.005, 4.01, -2.835], [2.005, 0.0, -2.835], [0.0, 0.0, -1.418], [0.0, 4.01, -1.418], [4.01, 0.0, -1.418], [4.01, 4.01, -1.418], [0.0, 2.005, 0.0], [0.0, 6.015, 0.0], [4.01, 2.005, 0.0], [4.01, 6.015, 0.0], [2.005, 6.015, 1.418], [2.005, 2.005, 1.418], [6.015, 6.015, 1.418], [6.015, 2.005, 1.418], [2.005, 0.0, 2.835], [2.005, 4.01, 2.835], [6.015, 0.0, 2.835], [6.015, 4.01, 2.835], [4.01, 4.01, 4.253], [4.01, 0.0, 4.253], [8.019, 4.01, 4.253], [8.019, 0.0, 4.253], [4.009, 6.014, 5.619], [4.008, 2.005, 5.706], [8.02, 6.014, 5.699], [8.017, 2.004, 5.683], [5.953, 6.099, 7.071], [2.065, 5.936, 7.074], [6.03, 2.12, 7.127], [1.984, 1.898, 7.125], [1.814, 3.926, 8.504], [6.196, 0.088, 8.502], [5.809, 4.152, 8.553], [2.203, 7.884, 8.552], [7.842, 4.72, 9.8], [0.166, 7.32, 9.798], [4.287, 0.048, 9.992], [3.723, 3.957, 9.994], [4.012, 2.004, 11.66], [5.518, 6.799, 11.906], [2.499, 5.228, 11.907], [0.771, 0.424, 11.916], [7.249, 3.584, 11.919], [8.019, 6.013, 12.854], [1.623, 2.811, 12.91], [6.398, 1.197, 12.91], [3.184, 7.622, 12.935], [4.831, 4.406, 12.936], [0.81, 4.411, 15.019], [7.209, 7.616, 15.019], [2.401, 1.207, 15.027], [5.618, 2.802, 15.027], [8.018, 2.003, 15.025], [3.214, 3.599, 15.031], [1.595, 6.803, 15.03], [4.802, 0.406, 15.031], [6.421, 5.221, 15.03], [4.009, 6.014, 15.043], [2.404, 5.208, 17.162], [5.616, 6.815, 17.162], [4.01, 2.002, 17.164], [0.799, 0.396, 17.155], [7.222, 3.607, 17.155], [3.206, 7.616, 17.935], [6.418, 1.202, 17.936], [4.813, 4.409, 17.938], [1.603, 2.803, 17.94], [8.018, 6.011, 17.939], [1.603, 6.816, 19.5], [4.813, 0.402, 19.497], [3.205, 3.613, 19.504], [8.019, 2.006, 19.504], [6.415, 5.214, 19.504], [2.406, 1.2, 20.273], [5.612, 2.807, 20.27], [4.009, 6.021, 20.279], [0.8, 4.413, 20.289], [7.219, 7.619, 20.282]]}, "structure_relaxed_in_r2scan": {"lattice_angstrom": [[8.019, 0.0, 0.0], [0.0, 8.019, 0.0], [-2.355, -3.34, 37.469]], "species": ["Si", "Si", "Si", "Si", "Si", "Si", "Si", "Si", "Si", "Si", "Hf", "Hf", "Hf", "Hf", "Hf", "Si", "As", "As", "As", "As", "Ga", "Ga", "Ga", "Ga", "As", "As", "As", "As", "Ga", "Ga", "Ga", "Ga", "As", "As", "As", "As", "Ga", "Ga", "Ga", "Ga", "As", "As", "As", "As", "Ga", "Ga", "Ga", "Ga", "As", "As", "As", "As", "Ga", "Ga", "Ga", "Ga", "As", "As", "As", "As", "Ga", "Ga", "Ga", "Ga", "As", "As", "As", "As", "Ga", "Ga", "Ga", "Ga", "As", "As", "As", "As", "Ga", "Ga", "Ga", "Ga", "As", "As", "As", "As", "As", "Hf", "Hf", "Hf", "Hf", "Hf", "Si", "Si", "Si", "Si", "Si", "Si", "Si", "Si", "Si", "Si", "Hf", "Hf", "Hf", "Hf", "Hf", "Si", "Si", "Si", "Si", "Si", "Si", "Si", "Si", "Si", "Si", "Hf", "Hf", "Hf", "Hf", "Hf"], "cartesian_positions_angstrom": [[3.955, 6.147, -14.995], [7.176, 7.752, -15.017], [0.746, 4.541, -15.008], [6.37, 5.352, -15.009], [5.569, 2.943, -14.99], [7.971, 2.143, -15.001], [4.758, 0.547, -14.988], [3.167, 3.73, -14.981], [2.353, 1.33, -14.976], [1.55, 6.937, -14.982], [5.57, 6.976, -12.924], [7.195, 3.758, -12.875], [2.354, 5.323, -12.87], [0.707, 0.541, -12.88], [3.964, 2.151, -12.793], [3.118, 7.681, -12.134], [6.374, 1.386, -11.89], [1.541, 2.882, -11.846], [4.815, 4.659, -11.846], [7.96, 6.14, -11.582], [2.078, 6.244, -10.096], [6.07, 5.741, -9.924], [2.684, 2.169, -9.804], [5.292, 1.866, -9.789], [2.135, 4.206, -8.526], [1.954, 0.129, -8.549], [5.867, 7.837, -8.536], [6.09, 3.829, -8.447], [7.941, -0.004, -7.157], [0.12, 3.978, -7.104], [3.919, 7.955, -7.064], [4.072, 4.073, -7.047], [4.008, 6.02, -5.606], [4.007, 2.0, -5.694], [8.02, 6.012, -5.702], [8.025, 1.978, -5.684], [6.015, 2.005, -4.253], [6.015, 6.015, -4.253], [2.005, 2.005, -4.253], [2.005, 6.015, -4.253], [6.015, 4.01, -2.835], [6.015, 0.0, -2.835], [2.005, 4.01, -2.835], [2.005, 0.0, -2.835], [0.0, 0.0, -1.418], [0.0, 4.01, -1.418], [4.01, 0.0, -1.418], [4.01, 4.01, -1.418], [0.0, 2.005, 0.0], [0.0, 6.015, 0.0], [4.01, 2.005, 0.0], [4.01, 6.015, 0.0], [2.005, 6.015, 1.418], [2.005, 2.005, 1.418], [6.015, 6.015, 1.418], [6.015, 2.005, 1.418], [2.005, 0.0, 2.835], [2.005, 4.01, 2.835], [6.015, 0.0, 2.835], [6.015, 4.01, 2.835], [4.01, 4.01, 4.253], [4.01, 0.0, 4.253], [8.019, 4.01, 4.253], [8.019, 0.0, 4.253], [4.01, 6.015, 5.612], [4.01, 2.005, 5.7], [8.019, 6.015, 5.698], [8.019, 2.005, 5.674], [5.951, 6.1, 7.065], [2.068, 5.929, 7.065], [6.031, 2.108, 7.122], [1.988, 1.902, 7.121], [1.827, 3.927, 8.497], [6.192, 0.083, 8.497], [5.825, 4.149, 8.531], [2.194, 7.881, 8.53], [7.855, 4.719, 9.814], [0.164, 7.312, 9.814], [4.267, 0.036, 9.974], [3.751, 3.974, 9.974], [4.01, 2.004, 11.597], [5.514, 6.836, 11.895], [2.508, 5.191, 11.896], [0.746, 0.405, 11.908], [7.274, 3.602, 11.907], [8.021, 6.013, 12.861], [1.619, 2.789, 12.903], [6.402, 1.219, 12.902], [3.176, 7.598, 12.938], [4.846, 4.43, 12.94], [0.808, 4.408, 15.024], [7.214, 7.619, 15.024], [2.404, 1.201, 15.031], [5.617, 2.806, 15.032], [8.02, 2.004, 15.029], [3.221, 3.598, 15.028], [1.594, 6.807, 15.028], [4.801, 0.411, 15.028], [6.428, 5.22, 15.028], [4.011, 6.014, 15.044], [2.402, 5.21, 17.164], [5.62, 6.817, 17.162], [4.01, 2.003, 17.174], [0.8, 0.399, 17.166], [7.222, 3.61, 17.169], [3.209, 7.616, 17.977], [6.42, 1.204, 17.981], [4.811, 4.41, 17.983], [1.604, 2.805, 17.982], [8.02, 6.014, 17.983], [1.604, 6.815, 19.515], [4.814, 0.399, 19.515], [3.204, 3.608, 19.524], [8.022, 2.007, 19.522], [6.417, 5.214, 19.521], [2.404, 1.194, 20.335], [5.614, 2.807, 20.319], [4.008, 6.018, 20.329], [0.803, 4.415, 20.346], [7.221, 7.62, 20.336]]}}], "notes_on_the_results": {"notes": ["in cell 1 the two interfaces together are rich in the semiconductor's anions, as the search could choose among a face's endings and add atoms; a real contact with fewer to draw on could have another barrier", "the search could add or remove atoms at the chemical potentials given, as if from a reservoir, and the interface energy includes what that gained; had the two crystals been their only source, with pure elements left over, the same cells would give 0.84 J/m², or less if those elements reacted in turn", "the calculated gap is 0.2 to 0.4 eV narrower than the measured one"]}, "run_times": ["structure search with the learned potential PET-MAD (120 atoms): 1,105 s on 16 vCPUs (AMD EPYC).", "r²SCAN relaxation in our DFT code (120 atoms): 272 s on 16 vCPUs (Intel Xeon).", "r²SCAN single point in our DFT code (120 atoms): 1,163 s on 16 vCPUs (AMD EPYC)."]}